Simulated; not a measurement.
{"formula": "MgHg4S5", "space_group": "P3m1", "property": "shifts of the vibrations at Γ with pressure", "method": {"name": "harmonic modes at Γ, from force constants by displacements in r²SCAN+rVV10, in cells with 1% less and more volume, with the shape and atoms relaxed", "program": "The DFT code, with our own scripts for the modes and their slopes", "known_error": "In our tests on 14 insulators without moments, half of 62 measured slopes, all under 10 cm⁻¹ per GPa, were met within 0.4, and nine in ten within 1.1."}, "notes": ["A Grüneisen parameter is −d ln ν/d ln V, and a slope is that times the frequency over the bulk modulus, both at zero pressure and 0 K.", "Under 50 cm⁻¹ neither a Grüneisen parameter nor a slope counts as a value, since a small error in the forces can change them much.", "In our tests, two codes' Grüneisen parameters differed by up to 0.15 for lines above 170 cm⁻¹, and mostly by up to 0.4 for those from 90 to 150, and none under 90 was compared. For a line near 90 cm⁻¹ that pressure softens fast, they were −5.9 and −4.4.", "Polar modes are taken at their transverse frequencies.", "The values leave out spin–orbit coupling.", "The remaining notes are on the crystal's structure and ground state.", "The ground state's two gaps alone don't show whether spin–orbit coupling has inverted the bands."], "caution": "Some of these results are doubtful; see the notes after them.", "values": {"highest_mode_slope_cm-1_per_GPa": 7.7, "highest_mode_gruneisen_parameter": 1.25, "least_gruneisen_parameter_of_modes_from_50_cm-1": -2.3, "modes": [{"frequency_cm-1": 12, "symmetry": "E", "allowed_in": "Raman and infrared", "gruneisen_parameter": null, "slope_cm-1_per_GPa": null, "kinetic_energy_and_motion": "Hg 86%"}, {"frequency_cm-1": 12, "symmetry": "E", "allowed_in": "Raman and infrared", "gruneisen_parameter": null, "slope_cm-1_per_GPa": null, "kinetic_energy_and_motion": "Hg 82%, S 15%"}, {"frequency_cm-1": 18, "symmetry": "E", "allowed_in": "Raman and infrared", "gruneisen_parameter": null, "slope_cm-1_per_GPa": null, "kinetic_energy_and_motion": "Hg 91%"}, {"frequency_cm-1": 19, "symmetry": "E", "allowed_in": "Raman and infrared", "gruneisen_parameter": null, "slope_cm-1_per_GPa": null, "kinetic_energy_and_motion": "Hg 89%"}, {"frequency_cm-1": 19, "symmetry": "E", "allowed_in": "Raman and infrared", "gruneisen_parameter": null, "slope_cm-1_per_GPa": null, "kinetic_energy_and_motion": "Hg 90%"}, {"frequency_cm-1": 19, "symmetry": "E", "allowed_in": "Raman and infrared", "gruneisen_parameter": null, "slope_cm-1_per_GPa": null, "kinetic_energy_and_motion": "Hg 91%"}, {"frequency_cm-1": 21, "symmetry": "E", "allowed_in": "Raman and infrared", "gruneisen_parameter": null, "slope_cm-1_per_GPa": null, "kinetic_energy_and_motion": "Hg 90%"}, {"frequency_cm-1": 35, "symmetry": "A1", "allowed_in": "Raman and infrared", "gruneisen_parameter": null, "slope_cm-1_per_GPa": null, "kinetic_energy_and_motion": "Hg 86%"}, {"frequency_cm-1": 38, "symmetry": "A1", "allowed_in": "Raman and infrared", "gruneisen_parameter": null, "slope_cm-1_per_GPa": null, "kinetic_energy_and_motion": "Hg 81%, S 15%"}, {"frequency_cm-1": 48, "symmetry": "E", "allowed_in": "Raman and infrared", "gruneisen_parameter": null, "slope_cm-1_per_GPa": null, "kinetic_energy_and_motion": "S 48%, Mg 37%"}, {"frequency_cm-1": 54, "symmetry": "E", "allowed_in": "Raman and infrared", "gruneisen_parameter": -2.3, "slope_cm-1_per_GPa": -2.0, "kinetic_energy_and_motion": "S 54%, Mg 42%"}, {"frequency_cm-1": 62, "symmetry": "A1", "allowed_in": "Raman and infrared", "gruneisen_parameter": 1.1, "slope_cm-1_per_GPa": 1.1, "kinetic_energy_and_motion": "Hg 91%"}, {"frequency_cm-1": 67, "symmetry": "A1", "allowed_in": "Raman and infrared", "gruneisen_parameter": 1.1, "slope_cm-1_per_GPa": 1.3, "kinetic_energy_and_motion": "Hg 91%"}, {"frequency_cm-1": 80, "symmetry": "A1", "allowed_in": "Raman and infrared", "gruneisen_parameter": 1.1, "slope_cm-1_per_GPa": 1.4, "kinetic_energy_and_motion": "Hg 96%"}, {"frequency_cm-1": 86, "symmetry": "A1", "allowed_in": "Raman and infrared", "gruneisen_parameter": 1.1, "slope_cm-1_per_GPa": 1.5, "kinetic_energy_and_motion": "Hg 97%"}, {"frequency_cm-1": 90, "symmetry": "A1", "allowed_in": "Raman and infrared", "gruneisen_parameter": 1.0, "slope_cm-1_per_GPa": 1.5, "kinetic_energy_and_motion": "Hg 98%"}, {"frequency_cm-1": 150, "symmetry": "A1", "allowed_in": "Raman and infrared", "gruneisen_parameter": 1.5, "slope_cm-1_per_GPa": 3.6, "kinetic_energy_and_motion": "S 55%, Hg 24%, Mg 21%"}, {"frequency_cm-1": 165, "symmetry": "A1", "allowed_in": "Raman and infrared", "gruneisen_parameter": 1.0, "slope_cm-1_per_GPa": 2.6, "kinetic_energy_and_motion": "S 52%, Mg 40%"}, {"frequency_cm-1": 179, "symmetry": "E", "allowed_in": "Raman and infrared", "gruneisen_parameter": 2.31, "slope_cm-1_per_GPa": 6.7, "kinetic_energy_and_motion": "S 87%; stretches Hg–S"}, {"frequency_cm-1": 184, "symmetry": "E", "allowed_in": "Raman and infrared", "gruneisen_parameter": 2.23, "slope_cm-1_per_GPa": 6.7, "kinetic_energy_and_motion": "S 88%; stretches Hg–S"}, {"frequency_cm-1": 190, "symmetry": "E", "allowed_in": "Raman and infrared", "gruneisen_parameter": 2.15, "slope_cm-1_per_GPa": 6.7, "kinetic_energy_and_motion": "S 89%; stretches Hg–S"}, {"frequency_cm-1": 197, "symmetry": "E", "allowed_in": "Raman and infrared", "gruneisen_parameter": 2.0, "slope_cm-1_per_GPa": 6.5, "kinetic_energy_and_motion": "S 90%; stretches Hg–S"}, {"frequency_cm-1": 198, "symmetry": "E", "allowed_in": "Raman and infrared", "gruneisen_parameter": 2.07, "slope_cm-1_per_GPa": 6.7, "kinetic_energy_and_motion": "S 90%; stretches Hg–S"}, {"frequency_cm-1": 204, "symmetry": "A1", "allowed_in": "Raman and infrared", "gruneisen_parameter": 1.86, "slope_cm-1_per_GPa": 6.2, "kinetic_energy_and_motion": "S 75%; stretches Hg–S"}, {"frequency_cm-1": 206, "symmetry": "E", "allowed_in": "Raman and infrared", "gruneisen_parameter": 2.0, "slope_cm-1_per_GPa": 6.7, "kinetic_energy_and_motion": "S 91%; stretches Hg–S"}, {"frequency_cm-1": 212, "symmetry": "E", "allowed_in": "Raman and infrared", "gruneisen_parameter": 1.96, "slope_cm-1_per_GPa": 6.8, "kinetic_energy_and_motion": "S 92%; stretches Hg–S"}, {"frequency_cm-1": 215, "symmetry": "E", "allowed_in": "Raman and infrared", "gruneisen_parameter": 1.93, "slope_cm-1_per_GPa": 6.8, "kinetic_energy_and_motion": "S 92%; stretches Hg–S"}, {"frequency_cm-1": 254, "symmetry": "A1", "allowed_in": "Raman and infrared", "gruneisen_parameter": 1.47, "slope_cm-1_per_GPa": 6.1, "kinetic_energy_and_motion": "S 89%; stretches Hg–S"}, {"frequency_cm-1": 262, "symmetry": "A1", "allowed_in": "Raman and infrared", "gruneisen_parameter": 1.45, "slope_cm-1_per_GPa": 6.2, "kinetic_energy_and_motion": "S 91%; stretches Hg–S"}, {"frequency_cm-1": 273, "symmetry": "A1", "allowed_in": "Raman and infrared", "gruneisen_parameter": 1.43, "slope_cm-1_per_GPa": 6.4, "kinetic_energy_and_motion": "S 94%; stretches Hg–S"}, {"frequency_cm-1": 277, "symmetry": "A1", "allowed_in": "Raman and infrared", "gruneisen_parameter": 1.32, "slope_cm-1_per_GPa": 6.0, "kinetic_energy_and_motion": "S 94%; stretches Hg–S"}, {"frequency_cm-1": 283, "symmetry": "A1", "allowed_in": "Raman and infrared", "gruneisen_parameter": 1.33, "slope_cm-1_per_GPa": 6.2, "kinetic_energy_and_motion": "S 95%; stretches Hg–S"}, {"frequency_cm-1": 288, "symmetry": "A1", "allowed_in": "Raman and infrared", "gruneisen_parameter": 1.48, "slope_cm-1_per_GPa": 7.0, "kinetic_energy_and_motion": "S 98%; stretches Hg–S"}, {"frequency_cm-1": 292, "symmetry": "A1", "allowed_in": "Raman and infrared", "gruneisen_parameter": 1.52, "slope_cm-1_per_GPa": 7.2, "kinetic_energy_and_motion": "S 98%; stretches Hg–S"}, {"frequency_cm-1": 323, "symmetry": "E", "allowed_in": "Raman and infrared", "gruneisen_parameter": 2.0, "slope_cm-1_per_GPa": 10.6, "kinetic_energy_and_motion": "Mg 56%, S 44%; stretches Mg–S"}, {"frequency_cm-1": 324, "symmetry": "E", "allowed_in": "Raman and infrared", "gruneisen_parameter": 1.99, "slope_cm-1_per_GPa": 10.5, "kinetic_energy_and_motion": "Mg 56%, S 44%; stretches Mg–S"}, {"frequency_cm-1": 354, "symmetry": "A1", "allowed_in": "Raman and infrared", "gruneisen_parameter": 1.47, "slope_cm-1_per_GPa": 8.5, "kinetic_energy_and_motion": "Mg 55%, S 44%; stretches Mg–S"}, {"frequency_cm-1": 377, "symmetry": "A1", "allowed_in": "Raman and infrared", "gruneisen_parameter": 1.25, "slope_cm-1_per_GPa": 7.7, "kinetic_energy_and_motion": "Mg 57%, S 43%; stretches Mg–S"}], "bulk_modulus_GPa": 61, "percent_change_of_axes_for_1_percent_of_volume": {"a": 0.34, "c": 0.31}}, "structure": {"cell": {"a": 4.138, "c": 33.705}, "sites": [["Mg", "1a", 0, 0, 0], ["Mg", "1a", 0, 0, 0.1949], ["Hg", "1a", 0, 0, 0.3927], ["Hg", "1a", 0, 0, 0.596], ["Hg", "1a", 0, 0, 0.7995], ["Hg", "1b", "1/3", "2/3", 0.0954], ["Hg", "1b", "1/3", "2/3", 0.2905], ["Hg", "1b", "1/3", "2/3", 0.4943], ["Hg", "1b", "1/3", "2/3", 0.6977], ["Hg", "1b", "1/3", "2/3", 0.901], ["S", "1a", 0, 0, 0.1221], ["S", "1a", 0, 0, 0.3169], ["S", "1a", 0, 0, 0.5203], ["S", "1a", 0, 0, 0.7237], ["S", "1a", 0, 0, 0.9272], ["S", "1b", "1/3", "2/3", 0.0196], ["S", "1b", "1/3", "2/3", 0.2145], ["S", "1b", "1/3", "2/3", 0.4185], ["S", "1b", "1/3", "2/3", 0.622], ["S", "1b", "1/3", "2/3", 0.8254]], "relaxed_in": "r²SCAN+rVV10", "starting_structure": "a calculated one from the Alexandria database"}, "ground_state": {"method": "r²SCAN+rVV10", "program": "dft", "energy_above_hull_meV_per_atom": 52, "magnetic_order": "none"}, "notes_on_the_results": {"notes": ["The lowest frequency is too near zero to tell whether the crystal would distort, since for such a vibration a real one under 20 cm⁻¹ can't be told from an imaginary one.", "Its harmonic spectrum, by frozen waves, leaves it unsettled whether any mode is imaginary.", "The remaining notes are on the crystal's structure and ground state.", "In r²SCAN+rVV10, a gap as narrow as this crystal's is often half the real one, or less."]}, "run_times": {"this_property": ["r²SCAN+rVV10 relaxation in a fixed cell, 5 runs (20 atoms, 144 k-points): from 21 s (1 step) to 65 s (7 steps) on 16 vCPUs (AMD EPYC), summing to 3.3 min.", "r²SCAN+rVV10 finite-difference Γ-point phonons with their ground state, 4 runs (20 atoms): from 16 min (144 k-points) to 48 min (392 k-points) on 16 vCPUs (Intel Xeon), summing to 2.5 h.", "Together these used 40 vCPU-hours."]}}